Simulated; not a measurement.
{"formula": "AgHg(SO4)2", "space_group": "C2/m", "property": "Bader charges", "method": {"name": "r²SCAN, with Bader's analysis of the density", "program": "our DFT code", "known_error": "In our tests on over 100 crystals, our DFT code's and VASP's mean charges of an element differed by 0.01 e in the median, and by about 0.3 e at most, in perchlorates, where our DFT code's match a calculation with all the electrons."}, "notes": ["Sites are numbered by element in the order of the structure's list, and are given only where an element's atoms differ by 0.05 e or more.", "A Bader charge is not an oxidation state: in a salt it's usually smaller, and in an alloy it also counts how the atoms share the space.", "Our own script averages the atoms' charges, and gives any maximum of the density on a bond between two like atoms of a non-metal or metalloid to those atoms.", "The values leave out spin–orbit coupling.", "The remaining notes are on the crystal's structure and ground state.", "r²SCAN can choose the wrong magnetic order, or give one to a crystal that really has none."], "caution": "The crystal's structure or ground state is in some doubt; see the notes after the results.", "structure": {"cell": {"a": 8.442, "b": 5.263, "c": 7.259, "beta": 95.98}, "sites": [["Ag", "2a", 0, 0, 0], ["Hg", "2c", 0, 0, 0.5], ["S", "4i", 0.3695, 0, 0.7572], ["O", "4i", 0.275, 0, 0.5752], ["O", "4i", 0.2815, 0, 0.9166], ["O", "8j", 0.0228, 0.2683, 0.237]], "relaxed_in": "r²SCAN", "starting_structure": "a calculated one, made by putting other elements into a structure from the Materials Project or the Crystallography Open Database and relaxing it with the learned potential PET-OMat"}, "values": {"mean_charges_e": {"Ag": 1.16, "Hg": 1.31, "S": 4.04, "O": -1.32}, "charges_of_unlike_sites_e": {"O1": -1.35, "O2": -1.38, "O3": -1.28}, "mean_basin_volumes_Å3": {"Ag": 15.6, "Hg": 18.1, "S": 3.7, "O": 14.6}}, "ground_state": {"method": "r²SCAN", "program": "our DFT code", "energy_above_hull_meV_per_atom": 21, "magnetic_order": "antiferromagnetic"}, "notes_on_the_results": {"notes": ["The remaining notes are on the crystal's structure and ground state.", "Without a U, the gap in r²SCAN of a compound with moments on an open d shell can be several times too narrow."]}, "run_times": {"this_property": ["Our DFT code, r²SCAN single point with Bader charges (24 atoms, 144 k-points, spin-polarised): 37 s on 16 vCPUs (Intel Xeon)."]}}